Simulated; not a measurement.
{"formula": "K2Al2Sb2O7", "space_group": "P-3m1", "property": "large polarons", "method": {"name": "r²SCAN, by Fröhlich's model and Feynman's solution of it, from the band masses, the Born charges and the vibrations at Γ", "program": "dft", "known_error": "In our tests on six simple semiconductors and halides, the electrons' coupling lay within 20% of the value that follows from measurements in five (listed by Devreese, arXiv:cond-mat/0004497) and was half of it in CuCl (whose measured phonon we took from memory), and holes, edges of d or f bands and compounds of Pb, Bi or Po weren't tested."}, "notes": ["Spin–orbit coupling is left out. Where an edge is made of the levels of Sb, other than s levels, it can change that carrier's mass severalfold, and the other values change with the mass.", "Masses are in electron masses, at the polar phonons' energy from each band edge, and α is the Fröhlich coupling. The model leaves out short-range forces, which can trap a carrier whatever its α.", "Here k is in the reciprocal vectors of the cell that is given.", "The remaining notes are on the crystal's structure and ground state.", "The gap in r²SCAN is typically 20 to 30% too narrow, by our tests."], "caution": "Some of these results are doubtful; see the notes after them.", "structure": {"cell": {"a": 5.654, "c": 8.046}, "sites": [["K", "2d", "1/3", "2/3", 0.4086], ["Al", "2c", 0, 0, 0.213], ["Sb", "2d", "1/3", "2/3", 0.8443], ["O", "1a", 0, 0, 0], ["O", "6i", 0.1686, 0.8314, 0.7086]], "relaxed_in": "r²SCAN", "starting_structure": "a measured one from the Crystallography Open Database"}, "values": {"electron_frohlich_coupling": 2.99, "electron_polaron_binding_meV": 136, "electron_polaron_mass_m_e": 1.3, "hole_frohlich_coupling": 7.58, "hole_polaron_binding_meV": null, "hole_polaron_mass_m_e": null, "mean_longitudinal_polar_phonon_meV": 44}, "ground_state": {"method": "r²SCAN", "program": "dft", "energy_above_hull_meV_per_atom": 0, "magnetic_order": "none"}, "notes_on_the_results": {"notes": ["ε∞ is 3.01 and ε₀ is 7.09, and 1/ε∞ − 1/ε₀, as a mean over directions, is 0.189. The longitudinal polar modes that screen most lie between 17 and 104 meV. One mean stands for them only roughly.", "Electrons, at K: the conductivity mass is 0.69, and α uses ⟨√m⟩² = 0.70. Summed over the polar modes, α is 2.99, and with a mean phonon of 44 meV the length √(ħ/2mω) is 11.2 Å. The polaron is bound by 136 meV, and its mass is 1.3.", "Holes, at a point near k = (0.11, 0.03, 0): the conductivity mass is 3.2, and α uses ⟨√m⟩² = 4.3. Summed over the polar modes, α is 7.58, and with a mean phonon of 44 meV the length √(ħ/2mω) is 4.5 Å. The polaron is bound by 395 meV, and its mass is 580. With the band's anisotropy, the coupling is taken to add to the polaron's mass as α = 11.01 would in a round band. By direction and band, the masses run from about 1.2 to 12 or more, so one mass stands for them only roughly. The polaron's binding and mass count as no value, since so strongly coupled a carrier may well trap itself and hop, which a large polaron's model doesn't describe."]}, "run_times": {"this_property": ["r²SCAN DFPT Γ-point phonons, permittivity and Born charges with their ground state (13 atoms, 48 k-points, further k-points of its own for the field's response): 42 s on 4 vCPUs (AMD EPYC 9R45).", "r²SCAN single point with band energies, 2 runs (13 atoms, 48 k-points): 4 s (bands at 1 k-point) and 15 s (bands at 70 k-points) on 4 vCPUs (AMD EPYC).", "r²SCAN single point with band energies (13 atoms, 48 k-points, bands at 393 k-points): 13 s on 16 vCPUs (AMD EPYC).", "Together these used 7.5 vCPU-minutes."]}}